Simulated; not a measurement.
{"formula": "ScZr2NiCu2Al3", "space_group": "Amm2", "property": "Bader charges", "method": {"name": "r²SCAN, with Bader's analysis of the density", "program": "our DFT code", "known_error": "In our tests on over 100 crystals, our DFT code's and VASP's mean charges of an element differed by 0.01 e in the median, and by about 0.3 e at most, in perchlorates, where our DFT code's match a calculation with all the electrons."}, "notes": ["A Bader charge is not an oxidation state: in a salt it's usually smaller, and in an alloy it also counts how the atoms share the space.", "Our own script averages the atoms' charges, and gives any maximum of the density on a bond between two like atoms of a non-metal or metalloid to those atoms.", "Electrons between the atoms, as in an electride, count as an atom's unless the density has a maximum there."], "values": {"mean_charges_e": {"Sc": 1.55, "Zr": 1.44, "Ni": -2.96, "Cu": -2.14, "Al": 0.94}, "mean_basin_volumes_Å3": {"Sc": 11.2, "Zr": 15.2, "Ni": 24.7, "Cu": 22.9, "Al": 11.5}}, "structure": {"cell": {"a": 3.981, "b": 11.213, "c": 6.561}, "sites": [["Sc", "2a", 0, 0, 0], ["Zr", "4d", 0, 0.2045, 0.3846], ["Ni", "2a", 0, 0, 0.5929], ["Cu", "4e", 0.5, 0.1658, 0.0912], ["Al", "2b", 0.5, 0, 0.3511], ["Al", "4e", 0.5, 0.1217, 0.711]], "relaxed_in": "r²SCAN", "starting_structure": "a calculated one from the Open Quantum Materials Database"}, "ground_state": {"method": "r²SCAN", "program": "our DFT code", "energy_above_hull_meV_per_atom": 4, "magnetic_order": "none"}, "run_times": {"this_property": ["Our DFT code, r²SCAN single point with Bader charges (9 atoms, 648 k-points): 49 s on 4 vCPUs (AMD EPYC)."]}}